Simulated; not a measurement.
{"formula": "K2SiO2(NH2)2", "space_group": "P2_1/c", "property": "lattice thermal conductivity", "of": {"temperature_K": 300}, "method": {"name": "the phonons' Boltzmann equation with three-phonon, four-phonon and isotope scattering, and wave-like tunnelling between branches, on forces from r²SCAN", "program": "The DFT code, phono3py 4.13 and FourPhonon 1.3, with our own scripts for the force constants", "known_error": "In our tests near 300 K, some in PBEsol, crystals that were too anharmonic for this method or had imaginary modes came out at 0.3 to 4 times the measured value."}, "notes": ["The crystal is taken as perfectly ordered, and any mixing of its elements on one kind of site, as in a solid solution, would usually lower the conductivity, and greatly if their masses differ widely.", "An element's sites are numbered in the order in which the structure lists them.", "Wavevectors q are in the reciprocal axes of the conventional cell.", "The remaining notes are on the crystal's structure and ground state.", "The gap in r²SCAN is typically 20 to 30% too narrow, by our tests."], "caution": "Some of these results are doubtful; see the notes after them.", "values": {"conductivity_W_per_m_K": null}, "structure": {"cell": {"a": 6.621, "b": 9.942, "c": 7.582, "beta": 90.99}, "sites": [["K", "4e", 0.1523, 0.0647, 0.3403], ["K", "4e", 0.163, 0.6941, 0.5241], ["Si", "4e", 0.2885, 0.0768, 0.7543], ["O", "4e", 0.1016, 0.1661, 0.6816], ["O", "4e", 0.2803, 0.5792, 0.2001], ["N", "4e", 0.2857, 0.0951, 0.9863], ["N", "4e", 0.4734, 0.6384, 0.813], ["H", "4e", 0.246, 0.1878, 0.0327], ["H", "4e", 0.4124, 0.0687, 0.0552], ["H", "4e", 0.4449, 0.6219, 0.9432], ["H", "4e", 0.4483, 0.7378, 0.7872]], "relaxed_in": "r²SCAN", "starting_structure": "a calculated one from the Materials Project"}, "ground_state": {"method": "r²SCAN", "program": "dft", "energy_above_hull_meV_per_atom": 0, "magnetic_order": "none"}, "notes_on_the_results": {"notes": ["The conductivity isn't settled, since the calculation gives its phonons a mean width of 19.3% of their frequencies, counting none as over 100%, which is too wide for the method, whose limit is 8%. That width may be the method's error, since the crystal has stiff bonds, with phonons up to 3515 cm⁻¹, and where such bonds swing, as in a molecular ion, this method can overstate four-phonon scattering. Without four-phonon scattering, whose calculated rates are unsure once they are so high, the mean width would be 4.2%. The fitted force constants give no imaginary phonon.", "The solution itself came to 1.15 W/(m K), as a mean over directions. That and the figures below may be far off, and count as no values. In our tests, crystals that were too anharmonic mostly came out at 0.4 to 0.9 times their measured conductivities, but CuI at 4 times. The force constants were fitted to the forces in 70 randomly displaced supercells, with Born charges found by perturbation theory with r²SCAN.", "By direction, the solution came to 0.99 W/(m K) along a, 1.09 along b and 1.36 along c, and its principal values are 0.96, 1.09 and 1.40. The lowest lies 15° from a.", "The heat capacity is 2.08 MJ/(m³ K). In displacements as large as classical thermal motion's, the cubic forces are 18% of the harmonic ones. The strongest bonds set that figure, which says little of a loosely held atom. Over all the modes, most of which carry little heat, the phonons' widths are on average 19.3% of their frequencies, and would be 4.2% without four-phonon scattering. Four-phonon collisions make 40% of the scattering of those that carry the heat.", "Half of the heat is carried by phonons below 49 cm⁻¹, and nine tenths below 134, in a spectrum that reaches 3515 and whose widest gap runs from 1652 to 3348. Half is carried by free paths of over 3.3 nm, in modes that hold 0.63% of the heat capacity. Half is carried by phonons that are faster than 2.6 km/s, and half by those that live longer than 1.4 ps. These medians follow whichever modes still carry the heat, so more scattering can raise them.", "By frequency, 29% of the heat is carried below 40 cm⁻¹, and from there, in steps of 20 cm⁻¹, the shares are 37, 12, 5, 4, 4, 4 and 2%, with 4% above 180. By branch, counted from the lowest at each wavevector, the first 6 carry 24, 23, 23, 3, 3 and 1%, and the other 126 together 23%.", "These are the 8 modes with the largest shares of the heat on this mesh of 75 wavevectors, each with its number of equivalent wavevectors, its frequency, speed and lifetime, and their joint share: branch 3 at q = (0, 0, 1/5), ×2, 46 cm⁻¹, 4.8 km/s, 4.2 ps, 11.3%; branch 3 at q = (0, 1/3, 0), ×2, 54 cm⁻¹, 4.2 km/s, 1.8 ps, 5.6%; branch 1 at q = (0, 0, 1/5), ×2, 25 cm⁻¹, 2.8 km/s, 5.9 ps, 5.4%; branch 1 at q = (1/5, 0, 0), ×2, 29 cm⁻¹, 2.8 km/s, 4.2 ps, 4.6%; branch 2 at q = (0, 1/3, 1/5), ×4, 41 cm⁻¹, 2.9 km/s, 2.1 ps, 4.5%; branch 2 at q = (0, 0, 1/5), ×2, 27 cm⁻¹, 3.0 km/s, 4.2 ps, 4.4%; branch 1 at q = (0, 1/3, 0), ×2, 32 cm⁻¹, 2.9 km/s, 2.1 ps, 3.1%; branch 2 at q = (1/5, 0, 0), ×2, 29 cm⁻¹, 2.6 km/s, 2.3 ps, 2.3%. The modes nearest Γ also stand for the longer waves that the mesh misses, so their shares, and those of the lowest frequencies, depend on the mesh. The four-phonon rates are sampled at random, so the lifetime and share of a mode that is scattered mostly that way can be far off.", "It would be 27% higher without four-phonon scattering, the same with one isotope of each element, and the same by relaxation times. Tunnelling between modes gives 75% of it, or 0.86 W/(m K), which is left out of the shares of the heat above. Our own correction for the longest sound waves, which phono3py's mesh samples poorly, gives 5% of the conductivity. In grains of 100 nm, whose walls scatter every phonon, it is 1.13 W/(m K), or 98% as much. That includes 0.86 W/(m K) of tunnelling, which was calculated again with the walls' scattering added to the modes' widths. Of the heat in those grains, tunnelling aside, half is carried below 50 cm⁻¹ and nine tenths below 140, and the lowest three branches carry 68%. With tunnelling, the conductivity within such a grain is 0.98 W/(m K) along a, 1.07 along b and 1.33 along c. Tunnelling isn't calculated again for the mean values without four-phonon scattering and with one isotope of each element, but is held at 0.86 W/(m K).", "By the fitted force constants, the lowest optical mode at Γ is 70 cm⁻¹, with 47% of its kinetic energy on K (33% on K1 and 14% on K2), 27% on O (17% on O2 and 11% on O1) and 16% on N (11% on N2); and the lowest mode of the waves that double the cell, at q = (1/2, 1/2, 0), is 40 cm⁻¹, with 42% of its kinetic energy on K (32% on K1), 25% on N (16% on N1), 16% on O (14% on O2) and 12% on Si. Under 40 cm⁻¹ the fit can be off by tens of cm⁻¹, and can hide a weak instability. A mode can be low because its atoms are heavy, so these shares needn't show which atom is held most loosely.", "At 300 K its phonons are strongly damped. Heat then also shifts their frequencies, which is left out, and can change the value by a third or more. The widths and the four-phonon share may be too high, and the conductivity too low, since the crystal has stiff bonds, with phonons up to 3515 cm⁻¹, and where such bonds swing, as in a molecular ion, this method can overstate four-phonon scattering. Hydrogen's zero-point motion is large, and its effect on the force constants is left out. In our test, r²SCAN gave LiH 1.5 times its measured conductivity, and NaH 3 times a pressed pellet's.", "A separate calculation of its harmonic spectrum, by frozen waves, found no imaginary mode at its own wavevectors."]}, "run_times": {"this_property": ["Drawing of randomly displaced supercells: 6 s on 4 vCPUs (AMD EPYC).", "r²SCAN single point, 74 runs: from 7 s (132 atoms, 2 k-points) to 41 s (220 atoms, 6 k-points) on 16 vCPUs, summing to 19 min.", "r²SCAN DFPT permittivity and Born charges with their ground state (44 atoms, 24 k-points, further k-points of its own for the field's response): 28 s on 16 vCPUs (AMD EPYC).", "phono3py and FourPhonon, phonon Boltzmann transport with three-phonon scattering and randomly sampled four-phonon processes, after a fit of force constants to given forces (44 atoms, 75 three-phonon q-points): 21 min on 16 vCPUs (AMD EPYC).", "Together these used 11 vCPU-hours."]}}